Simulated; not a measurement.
{"formula": "K4Br3Cl", "space_group": "Pm-3m", "property": "refractive index and optical absorption", "method": {"name": "r²SCAN+rVV10 by independent particles, moved to HSE06's gap, without excitons, local fields, phonons or spin–orbit coupling", "program": "dft", "known_error": "In our tests on 54 crystals with direct gaps over 1.2 eV, it missed the refractive index measured below the gap by 3% on average, while Abbe numbers were about a quarter too high, and absorption near the edge was often only half the measured."}, "notes": ["The onsets rest on HSE06's gap, which is too narrow in such halides, and leave out excitons, which lower a real edge and so take back part of that error. In our tests on five, that gap lay from 1.5 eV under the measured edge of absorption to 0.3 above it.", "The remaining notes are on the crystal's structure and ground state.", "The gap of a halide in r²SCAN+rVV10 is typically 25 to 35% too narrow, by our tests."], "caution": "Some of these results are doubtful; see the notes after them.", "values": {"refractive_index_at_long_wavelengths": 1.59, "electronic_permittivity": 2.54, "refractive_index_at_589_nm": 1.62, "abbe_number": 41, "onset_of_direct_absorption_at_1_per_μm_eV": 5.86, "onset_above_band_gap_eV": 0.01, "onset_of_direct_absorption_at_10_per_μm_eV": 6.6, "direct_absorption_at_589_nm_per_μm": 0, "efficiency_of_an_ideal_solar_cell_0.5_μm_thick_by_direct_absorption_percent": 0.0}, "structure": {"cell": {"a": 6.472}, "sites": [["K", "1a", 0, 0, 0], ["K", "3c", 0, 0.5, 0.5], ["Br", "3d", 0.5, 0, 0], ["Cl", "1b", 0.5, 0.5, 0.5]], "relaxed_in": "r²SCAN+rVV10", "starting_structure": "a calculated one from the Open Quantum Materials Database"}, "ground_state": {"method": "r²SCAN+rVV10", "program": "dft", "energy_above_hull_meV_per_atom": 7, "magnetic_order": "none"}, "notes_on_the_results": {"notes": ["Every transition is moved up by 0.65 eV, which makes the least direct gap 5.85 eV, as in HSE06. That is also its band gap.", "The transition across r²SCAN+rVV10's least direct gap, at Γ, is allowed: its Kane energy 2|p|²/m is 7.29 eV, as a mean over polarisations. That is summed over the 3 transitions within about 0.03 eV of the lowest.", "Up to 13 eV, the mean ε₂, smoothed by 0.1 eV, has peaks of 4.7 at 8.4 eV and 4.3 at 10.9 eV.", "Spin–orbit coupling, which is left out, narrows the least direct gap by 0.16 eV, and may move the onsets by as much.", "The remaining notes are on the crystal's structure and ground state.", "The crystal's relaxation began in space group Pm with 8 atoms in the primitive cell, and ended within 0.03 Å of the higher symmetry of space group Pm-3m."]}, "run_times": {"this_property": ["HSE06 single point with band energies (8 atoms, 3×3×3 k-mesh, bands at 7 k-points): 18 s on 16 vCPUs (Intel Xeon).", "r²SCAN+rVV10 single point with independent-particle optics (8 atoms, 54 k-points, 79 bands, k·p interpolation between the k-points): 67 s on 4 vCPUs (Intel Xeon).", "r²SCAN+rVV10 single point with independent-particle optics (8 atoms, 54 k-points, 1 k-point for the optics, 26 empty bands): 30 s on 4 vCPUs (Intel Xeon).", "Together these used 11 vCPU-minutes."]}}